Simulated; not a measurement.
{"formula": "Ba7Sn(BO3)6", "space_group": "R-3", "property": "lattice thermal conductivity", "of": {"temperature_K": 600}, "method": {"name": "the phonons' Boltzmann equation with three-phonon, four-phonon and isotope scattering, and wave-like tunnelling between branches, on forces from r²SCAN", "program": "The DFT code, phono3py 4.13 and FourPhonon 1.3, with our own scripts for the force constants", "known_error": "In our test of r²SCAN near 300 K on 7 crystals with such strongly damped phonons, it was typically a factor of 1.4 from the measured value, and mostly too low."}, "notes": ["The conductivity is a mean over directions, for the perfect lattice as it is at 0 K, whether or not that survives to this temperature.", "The force constants were fitted to the forces in 48 randomly displaced supercells, with Born charges found by perturbation theory with r²SCAN.", "The strongest bonds set the cubic forces' share, which says little of a loosely held atom.", "The carriers' medians are weighted by the heat that each mode carries, and that of the free path needn't be the product of the other two. These medians follow whichever modes still carry the heat, so more scattering can raise them.", "Branches are counted from the lowest at each wavevector.", "The phonons' mesh has 135 wavevectors, and a listed mode's share of the heat is that of all its equivalent wavevectors together. The modes nearest Γ also stand for the longer waves that the mesh misses, so their shares, and those of the lowest frequencies, depend on the mesh. The four-phonon rates are sampled at random, so the lifetime and share of a mode that is scattered mostly that way can be far off.", "Tunnelling between branches is in the conductivity, and is left out of the shares of the heat and of the medians.", "The grains' walls are taken to scatter every phonon. The values by axis within one grain have the bulk crystal's tunnelling.", "An element's sites are numbered in the order in which the structure lists them.", "Wavevectors q are in the reciprocal axes of the conventional cell.", "The values leave out spin–orbit coupling.", "The remaining notes are on the crystal's structure and ground state.", "The gap in r²SCAN is typically 20 to 30% too narrow, by our tests."], "caution": "Some of these results are doubtful; see the notes after them.", "structure": {"cell": {"a": 13.11, "c": 9.603}, "sites": [["Ba", "3a", 0, 0, 0], ["Ba", "18f", 0.0357, 0.4665, 0.3037], ["Sn", "3b", 0, 0, 0.5], ["B", "18f", 0.0571, 0.1913, 0.2518], ["O", "18f", 0.0067, 0.2537, 0.2021], ["O", "18f", 0.0315, 0.1494, 0.3907], ["O", "18f", 0.0383, 0.866, 0.1755]], "relaxed_in": "r²SCAN", "starting_structure": "a measured one from the Crystallography Open Database"}, "values": {"conductivity_W_per_m_K": 0.84, "conductivity_by_axis_W_per_m_K": {"a": 0.8, "b": 0.8, "c": 0.91}, "isotopically_pure_conductivity_W_per_m_K": 0.84, "conductivity_in_100_nm_grains_W_per_m_K": 0.79, "conductivity_by_axis_within_one_100_nm_grain_W_per_m_K": {"a": 0.75, "b": 0.75, "c": 0.86}, "frequency_below_which_heat_is_carried_in_100_nm_grains_cm-1": {"50%": 39, "90%": 143}, "percent_of_heat_by_the_lowest_three_branches_in_100_nm_grains": 72, "lattice_thermal_diffusivity_mm2_per_s": 0.34, "isochoric_heat_capacity_MJ_per_m3_K": 2.43, "heat_carriers": {"median_free_path_nm": 9.6, "median_speed_km_per_s": 2.1, "median_lifetime_ps": 3.3, "percent_of_heat_capacity_that_carries_half_the_heat": 0.42}, "frequency_below_which_heat_is_carried_cm-1": {"50%": 37, "90%": 126}, "percent_of_heat_by_frequency_cm-1": {"0 to 50": 74, "50 to 100": 14, "100 to 150": 4, "150 to 200": 2, "200 to 250": 1, "250 to 300": 2, "over 300": 3}, "percent_of_heat_by_branch": {"1": 28, "2": 30, "3": 17, "4": 1, "5": 1, "6": 0, "7 to 96": 22}, "modes_that_carry_the_most_heat": [{"branch": 2, "at": "q = (1/3, 0, 0)", "equivalent_wavevectors": 6, "frequency_cm-1": 25, "speed_km_per_s": 2.5, "lifetime_ps": 7.4, "percent_of_heat": 8.5}, {"branch": 3, "at": "q = (1/3, 0, 0)", "equivalent_wavevectors": 6, "frequency_cm-1": 41, "speed_km_per_s": 3.6, "lifetime_ps": 3.3, "percent_of_heat": 8.2}, {"branch": 1, "at": "q = (1/3, 0, 0)", "equivalent_wavevectors": 6, "frequency_cm-1": 22, "speed_km_per_s": 2.2, "lifetime_ps": 7.3, "percent_of_heat": 6.6}, {"branch": 1, "at": "q = (0, 1/3, 1/5)", "equivalent_wavevectors": 6, "frequency_cm-1": 27, "speed_km_per_s": 2.1, "lifetime_ps": 8.7, "percent_of_heat": 6.0}, {"branch": 3, "at": "q = (0, 0, 1/5)", "equivalent_wavevectors": 2, "frequency_cm-1": 35, "speed_km_per_s": 4.6, "lifetime_ps": 5.8, "percent_of_heat": 5.5}, {"branch": 2, "at": "q = (0, 1/3, 1/5)", "equivalent_wavevectors": 6, "frequency_cm-1": 28, "speed_km_per_s": 2.1, "lifetime_ps": 8.2, "percent_of_heat": 5.5}, {"branch": 2, "at": "q = (1/3, 0, 1/5)", "equivalent_wavevectors": 6, "frequency_cm-1": 29, "speed_km_per_s": 2.2, "lifetime_ps": 4.4, "percent_of_heat": 3.3}, {"branch": 1, "at": "q = (1/3, 0, 1/5)", "equivalent_wavevectors": 6, "frequency_cm-1": 28, "speed_km_per_s": 2.1, "lifetime_ps": 4.8, "percent_of_heat": 3.3}], "heat_capacity_weighted_anharmonic_linewidth_percent_of_frequency": 7.1, "cubic_forces_at_classical_thermal_displacements_percent_of_harmonic": 20, "four_phonon_percent_of_heat_carrying_phonons_scattering": 20, "tunnelling_percent_of_conductivity": 51}, "ground_state": {"method": "r²SCAN", "program": "dft", "energy_above_hull_meV_per_atom": 0, "magnetic_order": "none"}, "notes_on_the_results": {"notes": ["The conductivity would be 13% higher without four-phonon scattering, and unchanged in the relaxation-time approximation.", "Our own correction for the longest sound waves, which phono3py's mesh samples poorly, gives 10% of the conductivity.", "Tunnelling isn't calculated again for the mean values without four-phonon scattering, with one isotope of each element and in grains, but is held at 0.43 W/(m K).", "By the fitted force constants, the lowest optical mode at Γ is 60 cm⁻¹, moving the atoms mostly perpendicular to c, with 88% of its kinetic energy on Ba (56% on Ba2 and 32% on Ba1); and the lowest mode of the waves that double the cell, at q = (1/2, 0, 1/2), is 45 cm⁻¹, with 74% of its kinetic energy on Ba (74% on Ba2), 14% on O and 10% on Sn.", "At 600 K its phonons are strongly damped. Heat then also shifts their frequencies, which is left out, and can change the value by a third or more.", "A separate calculation of its harmonic spectrum, by frozen waves, found no imaginary mode at its own wavevectors."]}, "run_times": {"this_property": ["Drawing of randomly displaced supercells: 3 s on 4 vCPUs (AMD EPYC).", "r²SCAN single point, 52 runs: from 12 s (96 atoms, 2 k-points) to 69 s (160 atoms, 2×2×2 k-mesh) on 16 vCPUs (AMD EPYC), summing to 20 min.", "r²SCAN DFPT permittivity and Born charges with their ground state (32 atoms, 3×3×3 k-mesh, further k-points of its own for the field's response): 20 s on 16 vCPUs (AMD EPYC).", "phono3py and FourPhonon, phonon Boltzmann transport with three-phonon scattering and randomly sampled four-phonon processes, after a fit of force constants to given forces (32 atoms, 135 three-phonon q-points): 5.7 min on 16 vCPUs (Intel Xeon).", "Together these used 6.9 vCPU-hours."]}}